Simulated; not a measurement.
{"formula": "K3NdHo2S6", "space_group": "C2/m", "property": "relaxed structure and formation energy", "method": {"name": "r²SCAN+rVV10", "program": "our DFT code"}, "notes": ["A learned potential took the relaxation's first steps, and DFT finished it. No distortion of lower symmetry was looked for, except any that an order of spins or orbitals brings, so the crystal may be unstable against one.", "The hull is built from a list of measured and predicted phases of these elements, in the same method. Most of those were relaxed by a learned potential and then loosely by DFT, which in a few left the potential's cell as it was.", "A label such as K1 counts that element's sites, in the structure's order.", "The formation energy is relative to bcc K, double hcp Nd, hcp Ho (taken without spin, though weak 5d moments would lower that metal by about 20 meV per atom in r²SCAN with 4f frozen) and orthorhombic S₈.", "Our list of phases has no other structure of this formula, so none was compared.", "Nd and Ho are calculated as trivalent, with their 4f electrons held in the core, so those moments and levels are left out. Their PAW files are pslibrary's, regenerated with an added f projector that was set by agreement with VASP.", "Holding 4f in the core leaves false steps in formation energy from one lanthanide to the next. The energy above the hull mostly cancels these steps. A frozen 4f shell overstates the lanthanides' contraction. In our r²SCAN tests against measured cells, insulators' volumes were typically 2% too large with Pr or Nd and 1 to 2% too small with Dy to Tm, against 0.5% too large with Y, La or Lu.", "The gap in r²SCAN+rVV10 is usually too narrow, but the 4f levels that are left out, above all Pr's and Tb's, can really lie inside a wide gap, and make the real one narrower still."], "structure": {"cell": {"a": 7.023, "b": 12.167, "c": 7.641, "beta": 107.87}, "sites": [["K", "2a", 0, 0, 0], ["K", "4g", 0, 0.335, 0], ["Nd", "2d", 0, 0.5, 0.5], ["Ho", "4h", 0, 0.1669, 0.5], ["S", "4i", 0.2251, 0, 0.7054], ["S", "8j", 0.2404, 0.3283, 0.7057]], "relaxed_in": "r²SCAN+rVV10", "before_relaxation": {"source": "a calculated one from the Alexandria database", "space_group": "C2/m", "cell": {"a": 7.082, "b": 12.267, "c": 7.748, "beta": 107.75}, "sites": [["K", "2a", 0, 0, 0], ["K", "4g", 0, 0.3343, 0], ["Nd", "2d", 0, 0.5, 0.5], ["Ho", "4h", 0, 0.1668, 0.5], ["S", "4i", 0.2249, 0, 0.703], ["S", "8j", 0.2391, 0.3287, 0.703]]}}, "values": {"formation_energy_eV_per_atom": -2.184, "energy_above_hull_meV_per_atom": 5, "band_gap_eV": 2.59, "gap_is_direct": false, "least_direct_gap_eV": 2.96, "density_g_per_cm3": 4.19, "volume_Å3_per_atom": 25.89, "magnetic_order_without_4f_moments": "none", "dimensions_of_bonding": 3, "is_polar": false, "nearest_neighbours_Å": {"Ho–S": 2.75, "Nd–S": 2.84, "K–S": 3.12}, "neighbours": {"K1": "6 S (2 at 3.12 and 4 at 3.20 Å) [KS₆ octahedron, angles 78 to 102°]", "K2": "6 S (2 at 3.13, 2 at 3.19 and 2 at 3.20 Å) [KS₆ octahedron, angles 78 to 102°]", "Nd": "6 S at 2.84 Å [NdS₆ octahedron, angles 85 to 95°]", "Ho": "6 S at 2.75 Å [HoS₆ octahedron, angles 85 to 93°]", "S1": "2 Ho at 2.75 Å, 1 Nd at 2.84 Å and 3 K (1 at 3.12 and 2 at 3.19 Å)", "S2": "2 Ho at 2.75 Å, 1 Nd at 2.84 Å and 3 K (1 at 3.13 and 2 at 3.20 Å)"}, "lowest_mixture_of_other_formulas": [{"formula": "KHoS2", "space_group": "R-3m", "share_of_atoms": 0.667, "formation_energy_eV_per_atom": -2.208, "structure_is_from": "the Materials Project"}, {"formula": "KNdS2", "space_group": "R-3m", "share_of_atoms": 0.333, "formation_energy_eV_per_atom": -2.15, "structure_is_from": "the Materials Project"}], "energy_above_that_mixture_meV_per_atom": 5}, "notes_on_the_results": {"notes": ["Through its 6 S, Nd shares edges with 6 Ho. Through its 6 S, Ho shares edges with 3 Nd and 3 Ho. That count leaves out K.", "No moments survive from a start with parallel spins.", "The band gap is indirect, from Γ to the zone-boundary point k = (0, 1, 0). The least direct gap lies at the zone-boundary point k = (0.5, 0.5, −0.5). Here k is in the reciprocal axes of the conventional cell."], "on_the_method": {"known_error": "On compounds with a large volume per atom in our tests, it missed measured formation enthalpies by 0.06 eV per atom and volumes by 1.7% on average. Its competing phases and elements may have used any of our builds. Put on one zero, their energies agreed within 0.13 meV per atom in nine of ten, but about one magnetic run in fifty ended in another state."}}, "run_times": {"relaxation_and_ground_state": ["The learned potential PET-OMat, first guess at the structure, which DFT may not use (12 atoms): 12 s on 4 vCPUs (AMD EPYC).", "Our DFT code, r²SCAN+rVV10 single point (12 atoms, 32 k-points, spin-polarised): 23 s on 4 vCPUs (Intel Xeon).", "Our DFT code, r²SCAN+rVV10 single point (12 atoms, 135 k-points): 11 s on 16 vCPUs (Intel Xeon).", "Our DFT code, r²SCAN+rVV10 relaxation (12 atoms, 32 k-points, 5 steps): 11 s on 16 vCPUs (Intel Xeon).", "Our DFT code, r²SCAN+rVV10 single point with band energies (12 atoms, 40 k-points, bands at 77 k-points): 20 s on 16 vCPUs (Intel Xeon).", "Our DFT code, r²SCAN+rVV10 single point with band energies, 2 runs (12 atoms, 40 k-points): 13 s (bands at 10 k-points) and 14 s (bands at 18 k-points) on 4 vCPUs (Intel Xeon).", "Together these used 15 vCPU-minutes."]}}